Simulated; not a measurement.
{"formula": "C34H20F4O2", "space_group": "P-1", "property": "orbital make-up of the electronic states", "method": {"name": "r²SCAN+rVV10, with Löwdin's projections of the states", "program": "our DFT code", "known_error": "In our tests on 61 crystals, our DFT code and VASP agreed within 0.05 eV on a centre and 1 point on a share nine times in ten, but another choice of orbitals often changes a share by 10 to 60% of itself, and typically moves a centre by 0.1 eV, or by 0.3 for an early metal's d and 0.7 for a metal's p."}, "notes": ["Our DFT code projects the states on free atoms' orbitals, made orthogonal by Löwdin's method, and our own script averages over energy, so counts and shares are approximate.", "A shell's centre is the mean energy of the middle 80% of its filled states, over all its element's atoms, and its marks are the means around their 10% and 90% points. Its count includes its share of the bonds, so a formally empty shell has one too.", "Energies are from the valence-band top, and states are counted down to −12 eV. A shell may have gaps between its marks, so its centre is a mean and needn't be a level. Weight in a distant band can pull a mark far out, and the centre too.", "The shares of the highest filled and the lowest empty state are means over any states that are degenerate with them. Those within 0.3 eV can differ, since a flatter band nearby can outweigh that state.", "The rest of the states lies in shells that aren't named, such as most elements' outer s, or in no orbital, as between the atoms."], "caution": "Some of these results are doubtful; see the notes after them.", "values": {"filled_shells": {"C 2p": {"electrons_per_atom": 2.5, "centre_eV": -6.37, "lower_mark_eV": -9.9, "upper_mark_eV": -2.8}, "H 1s": {"electrons_per_atom": 0.6, "centre_eV": -7.52, "lower_mark_eV": -10.3, "upper_mark_eV": -5.0}, "O 2p": {"electrons_per_atom": 3.9, "centre_eV": -6.75, "lower_mark_eV": -10.1, "upper_mark_eV": -3.5}, "F 2p": {"electrons_per_atom": 5.0, "centre_eV": -7.78, "lower_mark_eV": -10.4, "upper_mark_eV": -5.2}}, "shares_within_0.3_eV_of_the_valence_band_top_percent": {"C 2p": 82, "O 2p": 15, "F 2p": 1, "the rest": 2}, "shares_within_0.3_eV_of_the_conduction_band_bottom_percent": {"C 2p": 89, "O 2p": 6, "F 2p": 2, "the rest": 4}, "shares_of_the_highest_filled_state_percent": {"C 2p": 83, "O 2p": 14, "F 2p": 1, "the rest": 2}, "shares_of_the_lowest_empty_state_percent": {"C 2p": 88, "O 2p": 7, "F 2p": 1, "the rest": 3}}, "structure": {"cell": {"a": 6.023, "b": 9.164, "c": 11.481, "alpha": 65.84, "beta": 87.04, "gamma": 88.38}, "sites": [["C", "2i", 0.0204, 0.2217, 0.4009], ["C", "2i", 0.0277, 0.1363, 0.2262], ["C", "2i", 0.0413, 0.6028, 0.1497], ["C", "2i", 0.0735, 0.6801, 0.2306], ["C", "2i", 0.0808, 0.3432, 0.6614], ["C", "2i", 0.129, 0.2084, 0.2944], ["C", "2i", 0.128, 0.2941, 0.4747], ["C", "2i", 0.1854, 0.9222, 0.7349], ["C", "2i", 0.1968, 0.8365, 0.5649], ["C", "2i", 0.1973, 0.6126, 0.054], ["C", "2i", 0.2661, 0.7719, 0.21], ["C", "2i", 0.2703, 0.429, 0.6307], ["C", "2i", 0.3008, 0.9083, 0.6329], ["C", "2i", 0.3182, 0.3794, 0.441], ["C", "2i", 0.3863, 0.7023, 0.0385], ["C", "2i", 0.4038, 0.4537, 0.5174], ["C", "2i", 0.4232, 0.7838, 0.1136], ["H", "2i", 0.1042, 0.4703, 0.8362], ["H", "2i", 0.1118, 0.1247, 0.1448], ["H", "2i", 0.1768, 0.5498, 0.9935], ["H", "2i", 0.2849, 0.8244, 0.4847], ["H", "2i", 0.2958, 0.2535, 0.2642], ["H", "2i", 0.2959, 0.832, 0.2714], ["H", "2i", 0.3174, 0.4823, 0.6938], ["H", "2i", 0.3995, 0.3958, 0.3504], ["H", "2i", 0.4681, 0.9542, 0.6071], ["H", "2i", 0.4268, 0.1473, 0.9016], ["O", "2i", 0.0091, 0.2714, 0.586], ["F", "2i", 0.2836, 0.9966, 0.7985], ["F", "2i", 0.4596, 0.2906, 0.0537]], "relaxed_in": "r²SCAN+rVV10", "starting_structure": "a measured one from the Crystallography Open Database"}, "ground_state": {"method": "r²SCAN+rVV10", "program": "our DFT code", "energy_above_hull_meV_per_atom": 255, "magnetic_order": "none"}, "notes_on_the_results": {"notes": ["What a shell has below the lowest energy that is counted, as in the 2s bands of N, O and F, is left out, so its count can be short. That limit may run through a band here, so the marks and centres of H 1s, O 2p and F 2p may depend on it.", "The remaining notes are on the crystal's structure and ground state.", "In our tests on crystals of molecules, so narrow a gap in r²SCAN+rVV10 was typically 25 to 40% narrower than HSE06's, which may itself be too narrow."]}, "run_times": {"this_property": ["Our DFT code, r²SCAN+rVV10 single point with density of states (60 atoms, 36 k-points, 378-point k-mesh for the density of states): 3.3 min on 16 vCPUs (Intel Xeon)."]}}